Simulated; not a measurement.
{"formula": "CuAgZn3", "space_group": "Pnma", "property": "orbital make-up of the electronic states", "method": {"name": "r²SCAN, with Löwdin's projections of the states", "program": "our DFT code", "known_error": "In our tests on 61 crystals, our DFT code and VASP agreed within 0.05 eV on a centre and 1 point on a share nine times in ten, but another choice of orbitals often changes a share by 10 to 60% of itself, and typically moves a centre by 0.1 eV, or by 0.3 for an early metal's d and 0.7 for a metal's p."}, "notes": ["Our DFT code projects the states on free atoms' orbitals, made orthogonal by Löwdin's method, and our own script averages over energy, so counts and shares are approximate.", "A shell's centre is the mean energy of the middle 80% of its filled states, over all its element's atoms, and its marks are the means around their 10% and 90% points. Its count includes its share of the bonds, so a formally empty shell has one too.", "In our tests against measurement (in arXiv:1505.05245 and arXiv:2007.11150), r²SCAN put the d states of Zn and Cd 1.6 to 3.2 eV too high.", "Energies are from the Fermi level, and states are counted down to −12 eV, or −17 for Zn 3d. A shell may have gaps between its marks, so its centre is a mean and needn't be a level. Weight in a distant band can pull a mark far out, and the centre too.", "Densities of states are of both spins, and are converged to about 5%, except beside narrow peaks and in dips. Those at the Fermi level are averaged over about 0.1 eV, so beside a steep edge they take in its tail."], "caution": "Some of these results are doubtful; see the notes after them.", "structure": {"cell": {"a": 5.306, "b": 4.028, "c": 13.131}, "sites": [["Cu", "4c", 0.1607, 0.25, 0.047], ["Ag", "4c", 0.0436, 0.25, 0.651], ["Zn", "4c", 0.0434, 0.25, 0.8614], ["Zn", "4c", 0.2021, 0.25, 0.2442], ["Zn", "4c", 0.173, 0.25, 0.4528]], "relaxed_in": "r²SCAN", "starting_structure": "a calculated one from the Alexandria database"}, "values": {"filled_shells": {"Cu 3d": {"electrons_per_atom": 9.8, "centre_eV": -3.39, "lower_mark_eV": -4.4, "upper_mark_eV": -2.7}, "Ag 4d": {"electrons_per_atom": 9.8, "centre_eV": -5.75, "lower_mark_eV": -7.4, "upper_mark_eV": -4.5}, "Zn 3d": {"electrons_per_atom": 10.0, "centre_eV": -7.9, "lower_mark_eV": -8.4, "upper_mark_eV": -7.2}}, "states_at_the_fermi_level_per_eV_per_atom": 0.22, "mean_states_per_eV_per_atom_in_ranges_from_the_fermi_level": {"−1.5 to 0 eV": 0.27, "−0.3 to 0 eV": 0.23, "0 to 0.3 eV": 0.21, "0 to 1.5 eV": 0.23}, "shares_at_the_fermi_level_percent": {"Cu 3d": 5, "Ag 4d": 3, "Zn 3d": 1, "the rest": 91}, "states_at_the_fermi_level_per_eV_per_atom_of_its_element": {"Cu 3d": 0.056, "Ag 4d": 0.032, "Zn 3d": 0.005}}, "ground_state": {"method": "r²SCAN", "program": "our DFT code", "energy_above_hull_meV_per_atom": 55, "magnetic_order": "none"}, "notes_on_the_results": {"notes": ["Within 1.5 eV of the Fermi level the density of states, per eV and atom and averaged over about 0.1 eV, is highest (0.32) at −1.45 eV. Within 1.5 eV of the Fermi level it is lowest (0.17) at +0.80 eV.", "The rest of the states lies in shells that aren't named, such as most elements' outer s, or in no orbital, as between the atoms. At the Fermi level it is so large that the named shells are a poor description. Most metals' empty p shells aren't projected on, so their neighbours' counts and shares take in part of that weight."]}, "run_times": {"this_property": ["Our DFT code, r²SCAN single point with density of states (20 atoms, 189 k-points, 1,040-point k-mesh for the density of states): 2.1 min on 16 vCPUs (Intel Xeon)."]}}